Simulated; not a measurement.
{"formula": "Ga2ZrF6", "space_group": "C2/m", "property": "effective masses", "method": {"name": "r²SCAN+rVV10 without spin–orbit coupling or phonons, as the bare bands' conductivity masses, averaged over each edge's carriers at 300 K", "program": "The DFT code and BoltzTraP2 26.3.1", "known_error": "In our tests against HSE06 with spin–orbit coupling, r²SCAN's mean masses were 8% off for the electrons of 12 semiconductors and 13% off for the holes of nine, which were mostly too light."}, "notes": ["The layers lie in the ab plane.", "A carrier's mass is the harmonic mean over directions.", "The distance to the next band is the least at one k-point, among the states within 0.1 eV of the edge.", "Values are capped at 50 mₑ. A heavier mass is only rough, and the interpolation's noise can make it far too light.", "Coordinates of k are in the reciprocal axes of the conventional cell.", "The remaining notes are on the crystal's structure and ground state.", "The gap of a halide in r²SCAN+rVV10 is typically 25 to 35% too narrow, by our tests."], "structure": {"cell": {"a": 9.456, "b": 5.629, "c": 5.795, "beta": 89.65}, "sites": [["Ga", "4i", 0.342, 0, 0.4289], ["Zr", "2a", 0, 0, 0], ["F", "4i", 0.135, 0, 0.2667], ["F", "8j", 0.1139, 0.2543, 0.8385]], "relaxed_in": "r²SCAN+rVV10", "starting_structure": "a calculated one from the Alexandria database"}, "values": {"electron_mass_mₑ": 0.78, "electron_masses_by_direction_mₑ": {"along a": 0.53, "along b": 0.77, "along c": 1.5}, "electron_mass_within_layers_mₑ": 0.63, "electron_density_of_states_mass_mₑ": 1.3, "effective_density_of_conduction_states_at_300_K_per_cm3": 3.7e+19, "conduction_bottom_at": "near k = (0, 0.6, 0)", "distance_to_the_next_conduction_band_eV": 0.68, "hole_mass_mₑ": 0.7, "hole_masses_by_direction_mₑ": {"along a": 0.34, "along b": 0.74, "along c": "over 50"}, "hole_mass_within_layers_mₑ": 0.47, "hole_density_of_states_mass_mₑ": 1.8, "effective_density_of_valence_states_at_300_K_per_cm3": 6.2e+19, "valence_top_at": "Γ", "distance_to_the_next_valence_band_eV": 2.51}, "ground_state": {"method": "r²SCAN+rVV10", "program": "dft", "energy_above_hull_meV_per_atom": 177, "magnetic_order": "none"}, "notes_on_the_results": {"notes": ["Holes, whose edge lies at Γ: 0.34 mₑ along a, 0.74 along b and 92 along c, with a harmonic mean of 0.70. Within the layers the mass runs from 0.34 mₑ along a to 0.74 along b, with a harmonic mean of 0.47. Their density-of-states mass, with all bands and valleys, is 1.82 mₑ. At the edge's own wavevector, the next band lies 3.16 eV lower. Among the states within 0.1 eV of the edge, that vertical distance falls to about 2.51 eV."]}, "run_times": {"this_property": ["r²SCAN+rVV10 single point with band energies, 5 runs (9 atoms, 60 k-points): from 6 s (bands at 101 k-points) to 12 s (bands at 320 k-points) on 16 vCPUs (AMD EPYC), summing to 50 s.", "r²SCAN+rVV10 single point with band energies (9 atoms, 60 k-points, bands at 1 k-point): 5 s on 4 vCPUs (AMD EPYC).", "BoltzTraP2, band interpolation and Boltzmann transport (9 atoms, 2 bands, 617 irreducible k-points): 10 s on 4 vCPUs (AMD EPYC).", "Together these used 14 vCPU-minutes."]}}